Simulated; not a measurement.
{"formula": "NaCm(SeO4)2", "space_group": "P-1", "property": "relaxed structure and formation energy", "method": {"name": "r²SCAN", "program": "dft", "known_error": "On compounds of Pa to Cm in our tests, with or without rVV10, it missed over 50 measured formation enthalpies by 0.07 to 0.08 eV per atom and 147 volumes by 2.2% on average."}, "notes": ["DFT took every step of the relaxation. No distortion of lower symmetry was looked for, except any that an order of spins or orbitals brings, so the crystal may be unstable against one.", "The values with spin–orbit coupling rest on a further run, with no atom moved and the spins started along c. All the others leave it out. With Pa to Cm we haven't tested the coupling's effect on the formation energy against measurement, and it can differ much between functionals and between programs.", "The hull is built from a list of measured and predicted phases of these elements, in the same method. Most of those were relaxed by a learned potential and then loosely by DFT, which in a few left the potential's cell as it was.", "In our tests the cohesive energies of Th to Cm missed by up to 1 eV per atom.", "The density takes Cm's mass number as 247.", "A label such as Se1 counts that element's sites, in the structure's order.", "Our list of phases has no other structure of this formula, so none was compared.", "Nearly all the compounds of Cm from which the hull is built are copies of like elements' compounds, so a missing competing phase is likelier than usual.", "Curium has no stable isotope, so this crystal is radioactive.", "The gap in r²SCAN is typically 20 to 30% too narrow, by our tests.", "With spin–orbit coupling a gap in r²SCAN is usually too narrow, so it needn't be nearer the real one than the gap without.", "r²SCAN can choose the wrong magnetic order, or give one to a crystal that really has none."], "caution": "Some of these results are doubtful; see the notes after them.", "values": {"formation_energy_eV_per_atom": -1.617, "energy_above_hull_meV_per_atom": 0, "cohesive_energy_eV_per_atom": 4.34, "band_gap_eV": 4.0, "gap_is_direct": true, "least_direct_gap_eV": 4.0, "density_g_per_cm3": 5.53, "volume_Å3_per_atom": 13.92, "magnetic_order": "antiferromagnetic", "kind_of_order_is_decided_in_this_method": false, "net_moment_μB_per_formula_unit": 0.0, "formation_energy_with_spin_orbit_eV_per_atom": -1.607, "band_gap_with_spin_orbit_eV": 3.36, "dimensions_of_bonding": 3, "is_polar": false, "nearest_neighbours_Å": {"Se–O": 1.63, "Cm–O": 2.36, "Na–O": 2.38}, "neighbours": {"Na": "8 O at 2.38 to 3.15 Å [1 more O at 3.53 Å]", "Cm": "9 O at 2.36 to 2.80 Å", "Se1 and Se2": "4 O at 1.63 to 1.67 Å [SeO₄ tetrahedron, angles 102 to 117°]", "O1": "1 Se at 1.65 Å, 2 Na at 2.43 and 3.15 Å and 1 Cm at 2.55 Å", "O2, O3 and O5": "1 Se at 1.63 to 1.65 Å, 1 Na at 2.38 to 2.51 Å and 1 Cm at 2.50 to 2.80 Å", "O4 and O8": "1 Se at 1.63 to 1.65 Å, 1 Cm at 2.36 to 2.46 Å and 1 Na at 2.80 to 2.86 Å", "O6": "1 Se at 1.67 Å and 2 Cm at 2.51 and 2.58 Å", "O7": "1 Se at 1.65 Å, 1 Cm at 2.40 Å and 1 Na at 2.50 Å"}, "shortest_distances_of_other_pairs_Å": {"Na–Se": 3.28, "Na–Cm": 3.96}, "lowest_mixture_of_other_formulas": [{"formula": "NaCm(SeO3)(SeO4)", "space_group": "P2_1/c", "share_of_atoms": 0.917, "formation_energy_eV_per_atom": -1.733, "structure_is_by_analogy": true}, {"formula": "O2", "space_group": "C2/m", "share_of_atoms": 0.083, "formation_energy_eV_per_atom": -0.028, "structure_is_from": "the Materials Project"}], "energy_above_that_mixture_meV_per_atom": -27}, "structure": {"cell": {"a": 6.58, "b": 7.08, "c": 7.319, "alpha": 80.62, "beta": 83.31, "gamma": 89.51}, "sites": [["Na", "2i", 0.0728, 0.1912, 0.221], ["Cm", "2i", 0.3546, 0.6937, 0.3025], ["Se", "2i", 0.134, 0.3133, 0.7164], ["Se", "2i", 0.4282, 0.7844, 0.789], ["O", "2i", 0.0071, 0.8547, 0.3407], ["O", "2i", 0.0342, 0.5156, 0.2641], ["O", "2i", 0.2562, 0.2415, 0.8966], ["O", "2i", 0.2748, 0.794, 0.9815], ["O", "2i", 0.2842, 0.7859, 0.6197], ["O", "2i", 0.3241, 0.3863, 0.5492], ["O", "2i", 0.4099, 0.0335, 0.2596], ["O", "2i", 0.4333, 0.4086, 0.1821]], "relaxed_in": "r²SCAN", "before_relaxation": {"source": "a guess, made by putting other elements into another crystal's structure, with its cell estimated from like compounds, by learned potentials and a fit to DFT's volumes", "space_group": "P-1", "cell": {"a": 6.609, "b": 7.142, "c": 7.363, "alpha": 80.82, "beta": 83.09, "gamma": 89.84}, "sites": [["Na", "2i", 0.0681, 0.1896, 0.2236], ["Cm", "2i", 0.3561, 0.6929, 0.3026], ["Se", "2i", 0.1327, 0.3147, 0.7153], ["Se", "2i", 0.4323, 0.785, 0.7885], ["O", "2i", 0.0105, 0.8513, 0.3437], ["O", "2i", 0.0362, 0.5166, 0.2617], ["O", "2i", 0.2553, 0.2402, 0.8936], ["O", "2i", 0.2793, 0.7938, 0.9817], ["O", "2i", 0.288, 0.7875, 0.6196], ["O", "2i", 0.3245, 0.3893, 0.5493], ["O", "2i", 0.4047, 0.0334, 0.2591], ["O", "2i", 0.4307, 0.4079, 0.1839]]}}, "notes_on_the_results": {"notes": ["The lowest orders that were compared lie within 1 meV per magnetic atom of each other, so in this method the crystal would order only below about 10 K, if at all, unless other pairs of spins couple more strongly.", "Through its 8 O, Na shares edges with 1 Na, 3 Cm and 2 Se, and corners with 2 Cm and 4 Se. Through its 9 O, Cm shares edges with 3 Na, 1 Cm and 2 Se, and corners with 2 Na and 5 Se. Through its 4 O, Se1 shares edges with 2 Cm, and corners with 4 Na and 1 Cm. Through its 4 O, Se2 shares edges with 2 Na, and corners with 4 Cm.", "The formation energy is relative to bcc Na, antiferromagnetic distorted double hcp Cm, trigonal Se and O₂ molecules.", "The relaxed crystal is itself among the listed phases, one built by analogy with a form of NaPrSe₂O₈.", "The magnetic order is undecided, since the lowest states are too close to rank with confidence.", "The gap depends on the order: in r²SCAN and on the same k-points, another state, with a net moment of 7.0 μB per formula unit, has a gap that is 0.15 eV narrower.", "The band gap is direct, at Γ. The valence bands are as high at the zone-boundary point k = (0.5, 0, 0), to within 0.01 eV. Here k is in the reciprocal axes of the conventional cell."]}, "run_times": {"relaxation_and_ground_state": ["r²SCAN single point, 25 runs (spin-polarised): from 13 s (24 atoms, 36 k-points, light settings) to 3.7 min (24 atoms, 120 k-points) on 16 vCPUs, summing to 20 min.", "r²SCAN relaxation (24 atoms, 36 k-points, spin-polarised, 8 steps): 2.6 min on 16 vCPUs (Intel Xeon).", "r²SCAN single point with band energies, 3 runs (24 atoms, spin-polarised): from 23 s (3×3×3 k-mesh, bands at 12 k-points) to 4.8 min (120 k-points, bands at 130 k-points) on 16 vCPUs, summing to 7.7 min.", "r²SCAN+SOC single point with band energies, 2 runs (24 atoms, 3×3×3 k-mesh): 8.5 min (bands at 12 k-points) and 57 min (with a search for the band edges over many further k-points) on 16 vCPUs (Intel Xeon).", "Together these used 26 vCPU-hours."]}}